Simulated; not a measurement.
{"series": "On the (111) face of a bixbyite oxide, a metal atom takes 1 acac", "what_changes": "the compound", "about": "These values are gathered from the members' own records, and the series may have further members that aren't given here. A pair of members is compared in the methods that have both. The methods disagree on it if two put it in opposite orders, each by more than any stated margin, and it's otherwise too close to tell if one is within that margin. Signs are counted likewise. A percentage is null where the mean size is within the margin. Agreement between methods doesn't show that they're right.", "quantities": [{"quantity": "the energy to take up the last ligand from its acid, in eV", "methods_and_checks": ["A model of a step in thermal atomic layer etching. Materials and reagents are varied systematically, so this pair needn't be a known or workable etch. Each value is the energy of its equation's right side less the left, so a large positive one is a very unfavourable step. What isn't in square brackets is a gas. Each gas is the one written molecule, though some would condense or form dimers, as those of Al and Ga do strongly. Plane-wave PAW DFT, with no zero-point terms. Learned potentials proposed the structures, r²SCAN+rVV10 converged them, and any other method is a single point on those. RPBE has no dispersion term, so can put a state that dispersion binds, as it does a large adsorbed molecule, far too high. This sort missed our check against whether acetylacetone etches oxide powders continuously, a little or not at all, which tests only an order. Over 9 cases, the energy of an atom's whole removal from one flat face in r²SCAN+rVV10 put 7 of 20 like pairs (35%) in the measured order, where the mark was 75% and chance gives 50%. So these energies alone don't tell which oxides an acid etches. No other acid was tested. Split afterwards, 4 of 6 pairs of one valence were right, but only 3 of the other 14. The likely reason is that these energies lack the entropy of the gas that is used up, and so favour a metal that takes more ligands. With two or more ligands on the atom, one search alone can miss a far lower form. "], "members": [{"member": "In₂O₃", "note": "[surface] + Hacac → [In with 1 acac, 1 H]. With 1 acac, a ligand is mainly bonded to a neighbouring In atom. acac is acetylacetonate. By DFT, the surface with 1 acac on its In atom and 1 H on its O atoms is metastable by about 0.5 eV.", "r²SCAN+rVV10": -2.26, "HSE06-D3(BJ)": -2.15, "rev-vdW-DF2": -1.73, "RPBE": -0.54, "ωB97M-V": -2.38}, {"member": "Sc₂O₃", "note": "[surface] + Hacac → [Sc with 1 acac, 1 H]. With 1 acac, 1 of the surface's own O has changed site. That state's energy includes this, on which the methods can differ much. acac is acetylacetonate.", "r²SCAN+rVV10": -2.51, "HSE06-D3(BJ)": -2.51, "rev-vdW-DF2": -2.2, "RPBE": -1.1, "ωB97M-V": -2.72}, {"member": "Y₂O₃", "note": "[surface] + Hacac → [Y with 1 acac, 1 H]. acac is acetylacetonate. By a learned potential, the surface with 1 acac on its Y atom and 1 H on its O atoms is metastable by about 0.3 eV.", "r²SCAN+rVV10": -3.22, "HSE06-D3(BJ)": -3.21, "rev-vdW-DF2": -2.82, "RPBE": -1.63, "ωB97M-V": -3.45}], "agreement": {"margin": 0.03, "all methods but RPBE": {"on_each_member's_sign": {"agree": 3, "disagree": 0}, "on_each_pair's_order": {"agree": 3, "disagree": 0}}, "all methods": {"on_each_member's_sign": {"agree": 3, "disagree": 0}, "on_each_pair's_order": {"agree": 3, "disagree": 0}}, "HSE06-D3(BJ) against r²SCAN+rVV10": {"on_each_member's_sign": {"agree": 3, "disagree": 0}, "on_each_pair's_order": {"agree": 3, "disagree": 0}, "mean_difference": 0.04, "mean_absolute_difference_as_percent_of_the_mean_size": 1.5, "mean_absolute_difference_in_changes_between_members_as_percent_of_their_mean_size": 11.5}, "rev-vdW-DF2 against r²SCAN+rVV10": {"on_each_member's_sign": {"agree": 3, "disagree": 0}, "on_each_pair's_order": {"agree": 3, "disagree": 0}, "mean_difference": 0.413, "mean_absolute_difference_as_percent_of_the_mean_size": 15.5, "mean_absolute_difference_in_changes_between_members_as_percent_of_their_mean_size": 22.9}, "ωB97M-V against r²SCAN+rVV10": {"on_each_member's_sign": {"agree": 3, "disagree": 0}, "on_each_pair's_order": {"agree": 3, "disagree": 0}, "mean_difference": -0.187, "mean_absolute_difference_as_percent_of_the_mean_size": 7.0, "mean_absolute_difference_in_changes_between_members_as_percent_of_their_mean_size": 11.5}, "RPBE against r²SCAN+rVV10": {"on_each_member's_sign": {"agree": 3, "disagree": 0}, "on_each_pair's_order": {"agree": 3, "disagree": 0}, "mean_difference": 1.57, "mean_absolute_difference_as_percent_of_the_mean_size": 59.1, "mean_absolute_difference_in_changes_between_members_as_percent_of_their_mean_size": 32.3}}}]}